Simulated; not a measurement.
{"series": "Films of LaSi2 (ThSi2 type) with diffuse faces", "what_changes": "the face and the current's direction", "about": "These values are gathered from the members' own records, and the series may have further members that aren't given here. A pair of members is compared in the methods that have both. The methods disagree on it if two put it in opposite orders, each by more than any stated margin, and it's otherwise too close to tell if one is within that margin. Signs are counted likewise. A percentage is null where the mean size is within the margin. Agreement between methods doesn't show that they're right.", "quantities": [{"quantity": "the resistivity at 10 nm and 295 K, in µΩ cm", "methods_and_checks": ["Plane-wave PAW DFT, on perfect crystals, each at its functional's own 0 K lattice. Each film or square line is a flawless single crystal at 295 K, with the bulk's bands, and with walls that are assumed to scatter every electron diffusely. Grain boundaries, liners, surface states and confinement are left out, so the narrowest widths only show that model's limit. It's solved in the relaxation-time approximation, in which each state takes the transport time of the nearest patch of the Fermi surface in the bulk's full Boltzmann solution for scattering by phonons. A mean is over 192 evenly spread orientations, as for long grains in series. This model passed its lab check on elemental metals' films. With diffuse faces the main method differed from 16 measured rises in resistivity of thin single-crystal films, of 6 elemental metals and nearly all from one laboratory, by 39% on average (12 too low), where our limit for passing is 50%, and gave about half of the one magnet's. It differed from 12 less certain values by a factor of 1.5 on average. An earlier study of this model missed a stricter limit on more films. Lines are unchecked. No compound has a firm check. The indices count a conventional cell whose a, b and c are 4.38, 4.38 and 13.70 Å."], "members": [{"member": "(001), with the current along [100]", "r²SCAN": 28.1, "PBEsol": 25.3, "RPBE": 30.8, "r²SCAN with spin–orbit coupling": 28.2}, {"member": "(001), with the current at right angles to [100]", "r²SCAN": 28.1, "PBEsol": 25.3, "RPBE": 30.8, "r²SCAN with spin–orbit coupling": 28.2}, {"member": "(100), with the current along [010]", "r²SCAN": 28.3, "PBEsol": 25.8, "RPBE": 30.9, "r²SCAN with spin–orbit coupling": 28.4}, {"member": "(100), with the current at right angles to [010]", "r²SCAN": 32.7, "PBEsol": 25.1, "RPBE": 32.2, "r²SCAN with spin–orbit coupling": 33.2}, {"member": "(110), with the current along [1-10]", "r²SCAN": 29.4, "PBEsol": 27.0, "RPBE": 32.1, "r²SCAN with spin–orbit coupling": 29.6}, {"member": "(110), with the current at right angles to [1-10]", "r²SCAN": 32.0, "PBEsol": 24.9, "RPBE": 31.9, "r²SCAN with spin–orbit coupling": 32.5}, {"member": "(101), with the current along [010]", "r²SCAN": 28.2, "PBEsol": 25.7, "RPBE": 30.8, "r²SCAN with spin–orbit coupling": 28.3}, {"member": "(101), with the current at right angles to [010]", "r²SCAN": 31.5, "PBEsol": 24.8, "RPBE": 31.6, "r²SCAN with spin–orbit coupling": 31.9}, {"member": "(111), with the current along [1-10]", "r²SCAN": 29.5, "PBEsol": 26.9, "RPBE": 32.2, "r²SCAN with spin–orbit coupling": 29.7}, {"member": "(111), with the current at right angles to [1-10]", "r²SCAN": 31.7, "PBEsol": 24.8, "RPBE": 31.7, "r²SCAN with spin–orbit coupling": 32.1}], "agreement": {"margin": 0.3, "all methods": {"on_each_member's_sign": {"agree": 10, "disagree": 0}, "on_each_pair's_order": {"agree": 8, "disagree": 22, "too_close_to_tell": 15}}, "PBEsol against r²SCAN": {"on_each_member's_sign": {"agree": 10, "disagree": 0}, "on_each_pair's_order": {"agree": 8, "disagree": 22, "too_close_to_tell": 15}, "mean_difference": -4.39, "mean_absolute_difference_as_percent_of_the_mean_size": 14.7, "mean_absolute_difference_in_changes_between_members_as_percent_of_their_mean_size": 118.1}, "RPBE against r²SCAN": {"on_each_member's_sign": {"agree": 10, "disagree": 0}, "on_each_pair's_order": {"agree": 26, "disagree": 4, "too_close_to_tell": 15}, "mean_difference": 1.55, "mean_absolute_difference_as_percent_of_the_mean_size": 5.6, "mean_absolute_difference_in_changes_between_members_as_percent_of_their_mean_size": 72.7}, "r²SCAN with spin–orbit coupling against r²SCAN": {"on_each_member's_sign": {"agree": 10, "disagree": 0}, "on_each_pair's_order": {"agree": 36, "disagree": 0, "too_close_to_tell": 9}, "mean_difference": 0.26, "mean_absolute_difference_as_percent_of_the_mean_size": 0.9, "mean_absolute_difference_in_changes_between_members_as_percent_of_their_mean_size": 9.2}}}]}